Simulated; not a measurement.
{"formula": "Cu2OF2", "space_group": "Ibam", "property": "Bader charges", "method": {"name": "r²SCAN+U (U = 3 eV on Cu), with Bader's analysis of the density", "program": "our DFT code", "known_error": "In our tests on over 100 crystals, our DFT code's and VASP's mean charges of an element differed by 0.01 e in the median, and by about 0.3 e at most, in perchlorates, where our DFT code's match a calculation with all the electrons."}, "notes": ["A Bader charge is not an oxidation state: in a salt it's usually smaller, and in an alloy it also counts how the atoms share the space.", "Our own script averages the atoms' charges, and gives any maximum of the density on a bond between two like atoms of a non-metal or metalloid to those atoms.", "The remaining notes are on the crystal's structure and ground state.", "In our tests on five chlorides and bromides, the gap in r²SCAN with a U was up to 1.5 eV too narrow. We have tested no fluoride, whose gap may be several eV too narrow.", "r²SCAN+U can choose the wrong magnetic order, or give one to a crystal that really has none."], "caution": "The crystal's structure or ground state is in some doubt; see the notes after the results.", "structure": {"cell": {"a": 4.991, "b": 8.763, "c": 5.116}, "sites": [["Cu", "8j", 0.215, 0.1051, 0], ["O", "4a", 0, 0, 0.25], ["F", "8j", 0.0907, 0.3356, 0]], "relaxed_in": "r²SCAN+U (U = 3 eV on Cu)", "starting_structure": "a calculated one from the Open Quantum Materials Database"}, "values": {"mean_charges_e": {"Cu": 1.31, "O": -1.05, "F": -0.78}, "mean_basin_volumes_Å3": {"Cu": 10.1, "O": 10.6, "F": 12.5}}, "ground_state": {"method": "r²SCAN+U", "program": "our DFT code", "energy_above_hull_meV_per_atom": 212, "magnetic_order": "antiferromagnetic"}, "notes_on_the_results": {"notes": ["The remaining notes are on the crystal's structure and ground state.", "Started from a learned potential's guess instead, DFT relaxes the crystal into another form, with space group Ibam and 11.01 Å³ per atom, which is 195 meV per atom lower.", "The crystal lies 212 meV per atom above another structure of this formula, one from our own calculations in space group C2/c."]}, "run_times": {"this_property": ["Our DFT code, r²SCAN+U single point with Bader charges (10 atoms, 360 k-points, spin-polarised): 34 s on 16 vCPUs (AMD EPYC)."]}}